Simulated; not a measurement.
{"formula": "Ti3C2Sb", "space_group": "P6_3/mmc", "property": "optical response and colour of a metal", "method": {"name": "r²SCAN", "program": "dft", "known_error": "In our tests on 21 metals, its reflectance near 633 nm missed the measured one by 4 percentage points in the median, but by 19 to 28 in copper, TiN and AuAl₂, and in an earlier test by 38 in VN."}, "notes": ["The spectrum is that of independent particles, without local fields or spin–orbit coupling. The free electrons' damping isn't calculated, but taken as 0.1 eV. The transitions between bands are smeared by 0.1 eV, and their lifetimes, which would smooth peaks and dips, are left out.", "A reflectance is a flat surface's at normal incidence, and the colour is that of its mirror reflection in daylight. They and ε are means over polarisations. The film is free-standing and has that mean ε, and the sunlight is AM1.5G. The sphere is far smaller than the wavelength, and a value for a range is a mean over photon energy. The dip is the lowest clear local minimum from 390 to 750 nm, and its place is only rough.", "The lowest plasmon is taken as the first energy at which ε₁ rises through zero with an ε₂ under 2, or under 5 if that zero is sharp. The strongest peak of energy loss can lie far higher. Over 8 eV ε₁ often grazes zero, so the plasmon can be many eV wide, and another zero could have counted. Its energy hasn't been tested against measurement."], "values": {"unscreened_plasma_energy_of_free_electrons_eV": 4.62, "least_unscreened_plasma_energy_over_polarisations_eV": 2.76, "polarisation_of_plasmon_and_onset": "across c", "lowest_plasmon_eV": 19.68, "interband_onset_eV": null, "reflectance_percent": {"450 nm": 43, "550 nm": 41, "633 nm": 56, "650 nm": 57}, "permittivity_at_633_nm": {"ε1": -4.6, "ε2": 14}, "dip_in_reflectance": {"wavelength_nm": 530, "reflectance_percent": 40}, "interband_ε2": {"0.5 eV": 79, "0.75 eV": 38, "1 eV": 34, "1.25 eV": 31, "1.5 eV": 22, "2 eV": 13, "3 eV": 14, "5 eV": 11}, "plasmonic_quality_−ε1/ε2_at_633_nm": 0.32, "colour_CIELAB": {"L*": 72, "a*": 10, "b*": 1, "C*": 10}, "sunlight_absorbed_by_an_opaque_piece_percent": 42, "daylight_through_a_10_nm_film_percent": 36, "width_of_hyperbolic_range_eV": 0.0, "absorption_of_a_small_sphere_in_water_um2_per_um3": {"400 to 700 nm": 16, "700 to 1350 nm": 5.4}, "mean_interband_ε2_from_800_to_2500_nm": 37}, "structure": {"cell": {"a": 3.175, "c": 18.221}, "sites": [["Ti", "2a", 0, 0, 0], ["Ti", "4f", "1/3", "2/3", 0.1267], ["C", "4f", "1/3", "2/3", 0.5698], ["Sb", "2b", 0, 0, 0.25]], "relaxed_in": "r²SCAN", "starting_structure": "a calculated one, made by putting other elements into a structure from the Materials Project or the Crystallography Open Database and relaxing it with the learned potential PET-OMat"}, "ground_state": {"method": "r²SCAN", "program": "dft", "energy_above_hull_meV_per_atom": 0, "magnetic_order": "none"}, "notes_on_the_results": {"notes": ["The free electrons' plasma energy is 4.62 eV (5.3 across c and 2.8 along c). The plasmon is given for light polarised across c, where the crystal conducts best. That polarisation's ε₁ first rises through zero at 2.20 eV, but with an ε₂ of 12 that is too damped to count as a plasmon. The lowest zero that is sharp, or has little loss, is the plasmon at 19.68 eV.", "Up to 8 eV, the mean ε₂ of the transitions between bands has a local peak of 17 at 3.3 eV. For light polarised across c, the ε₂ of the transitions between bands is already over 1 at 0.3 eV, the lowest energy that is looked at, so no onset is given. A clear window, in which it stays under 1 just above the plasmon, is looked for only where the plasmon lies under 5 eV.", "Between 0.5 and 5 eV, a small sphere of it in water absorbs with its most prominent peak at 2.14 eV, where its cross-section for each volume is 19 μm² per μm³ and ε is 0.05 + 9.6i for the polarisation that absorbs most. By 5 eV that cross-section has risen further, to 48. The sphere's plasmon needs ε₁ near −3.5 and a small ε₂.", "From 3.59 eV to 5.08 eV, ε₁ is negative for one polarisation and positive for another, and that is the widest of several such stretches. But to count as hyperbolic it has to be larger in size than ε₂ in both, and no such range is 0.05 eV wide. Within that stretch it comes nearest at 4.48 eV, where ε is −2.4 + 12i across c and 1.8 + 12i along c."]}, "run_times": {"this_property": ["r²SCAN single point with independent-particle optics (12 atoms, 588 k-points, 142 bands, k·p interpolation between the k-points): 1.7 min on 4 vCPUs (AMD EPYC)."]}}